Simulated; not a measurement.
{"formula": "Rb3Ta2AsS11", "space_group": "Cc", "property": "orbital make-up of the electronic states", "method": {"name": "r²SCAN+rVV10, with Löwdin's projections of the states", "program": "our DFT code", "known_error": "In our tests on 61 crystals, our DFT code and VASP agreed within 0.05 eV on a centre and 1 point on a share nine times in ten, but another choice of orbitals often changes a share by 10 to 60% of itself, and typically moves a centre by 0.1 eV, or by 0.3 for an early metal's d and 0.7 for a metal's p."}, "notes": ["Our DFT code projects the states on free atoms' orbitals, made orthogonal by Löwdin's method, and our own script averages over energy, so counts and shares are approximate.", "A shell's centre is the mean energy of the middle 80% of its filled states, over all its element's atoms, and its marks are the means around their 10% and 90% points. Its count includes its share of the bonds, so a formally empty shell has one too.", "Energies are from the valence-band top, and states are counted down to −17 eV. A shell may have gaps between its marks, so its centre is a mean and needn't be a level. Weight in a distant band can pull a mark far out, and the centre too.", "The shares of the highest filled and the lowest empty state are means over any states that are degenerate with them. Those within 0.3 eV can differ, since a flatter band nearby can outweigh that state.", "The rest of the states lies in shells that aren't named, such as most elements' outer s, or in no orbital, as between the atoms. Most metals' empty p shells aren't projected on, so their neighbours' counts and shares take in part of that weight.", "These states are calculated without spin–orbit coupling, which would split Rb 4p and Ta 5d.", "The remaining notes are on the crystal's structure and ground state.", "The gap in r²SCAN+rVV10 is typically 20 to 30% too narrow, by our tests."], "structure": {"cell": {"a": 14.492, "b": 12.793, "c": 9.602, "beta": 99.45}, "sites": [["Rb", "4a", 0, 0.0655, 0], ["Rb", "4a", 0.1175, 0.4188, 0.7573], ["Rb", "4a", 0.2478, 0.0782, 0.6701], ["Ta", "4a", 0.1998, 0.2303, 0.2773], ["Ta", "4a", 0.3851, 0.2928, 0.091], ["As", "4a", 0.4656, 0.1568, 0.8296], ["S", "4a", 0.0317, 0.1672, 0.681], ["S", "4a", 0.0959, 0.3047, 0.074], ["S", "4a", 0.1177, 0.3424, 0.4293], ["S", "4a", 0.1328, 0.0826, 0.3308], ["S", "4a", 0.202, 0.2085, 0.0217], ["S", "4a", 0.2986, 0.4566, 0.0359], ["S", "4a", 0.3052, 0.4057, 0.2415], ["S", "4a", 0.332, 0.2509, 0.473], ["S", "4a", 0.3658, 0.1673, 0.3024], ["S", "4a", 0.3997, 0.3151, 0.8379], ["S", "4a", 0.4012, 0.1032, 0.0196]], "relaxed_in": "r²SCAN+rVV10", "starting_structure": "a measured one from the Crystallography Open Database"}, "values": {"filled_shells": {"Rb 4p": {"electrons_per_atom": 6.0, "centre_eV": -10.12, "lower_mark_eV": -10.4, "upper_mark_eV": -9.7}, "Ta 5d": {"electrons_per_atom": 3.7, "centre_eV": null, "lower_mark_eV": null, "upper_mark_eV": -1.3}, "As 4s": {"electrons_per_atom": 1.7, "centre_eV": -10.49, "lower_mark_eV": -14.5, "upper_mark_eV": -3.2}, "As 4p": {"electrons_per_atom": 2.8, "centre_eV": null, "lower_mark_eV": null, "upper_mark_eV": -0.9}, "S 3p": {"electrons_per_atom": 4.5, "centre_eV": -2.55, "lower_mark_eV": -5.8, "upper_mark_eV": -0.5}}, "shares_within_0.3_eV_of_the_valence_band_top_percent": {"S 3p": 90, "As 4p": 3, "Ta 5d": 2, "As 4s": 2, "the rest": 3}, "shares_within_0.3_eV_of_the_conduction_band_bottom_percent": {"S 3p": 46, "Ta 5d": 26, "As 4p": 13, "As 4s": 1, "the rest": 14}, "shares_of_the_highest_filled_state_percent": {"S 3p": 88, "As 4p": 5, "As 4s": 3, "Ta 5d": 2, "the rest": 3}, "shares_of_the_lowest_empty_state_percent": {"S 3p": 48, "Ta 5d": 22, "As 4p": 13, "As 4s": 1, "the rest": 16}}, "ground_state": {"method": "r²SCAN+rVV10", "program": "our DFT code", "energy_above_hull_meV_per_atom": 0, "magnetic_order": "none"}, "notes_on_the_results": {"notes": ["Part of Ta 5d lies far down, among the s bands, which pull its lower mark down to −10.3 eV, and can pull its centre too, which comes out at −3.36 eV, so neither is given as a value.", "Part of As 4p lies far down, among the s bands, which pull its lower mark down to −12.3 eV, and can pull its centre too, which comes out at −4.36 eV, so neither is given as a value.", "The highest energy at which Rb 4p holds most of the states is −9.67 eV, and the next band begins 0.80 eV above that."]}, "run_times": {"this_property": ["Our DFT code, r²SCAN+rVV10 single point with density of states (34 atoms, 3×3×3 k-mesh, 6×6×6 k-mesh for the density of states): 3.7 min on 16 vCPUs (AMD EPYC)."]}}